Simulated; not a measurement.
{"formula": "Rb2Se2S", "space_group": "Cmc2_1", "property": "effective masses", "method": {"name": "r²SCAN+rVV10 without spin–orbit coupling or phonons, as the bare bands' conductivity masses, averaged over each edge's carriers at 300 K", "program": "The DFT code and BoltzTraP2 26.3.1", "known_error": "We have no test on bands as narrow as its holes', whose masses depend strongly on the functional, and whose real carriers often hop as small polarons, while in our tests the electrons' masses of 12 semiconductors were 8% off HSE06's."}, "notes": ["A carrier's mass is the harmonic mean over directions.", "The distance to the next band is the least at one k-point, among the states within 0.1 eV of the edge.", "Values are capped at 50 mₑ. A heavier mass is only rough, and the interpolation's noise can make it far too light.", "Coordinates of k are in the reciprocal axes of the conventional cell.", "The remaining notes are on the crystal's structure and ground state.", "The gap in r²SCAN+rVV10 is typically 20 to 30% too narrow, by our tests."], "structure": {"cell": {"a": 7.661, "b": 11.025, "c": 7.691}, "sites": [["Rb", "4a", 0, 0.089, 0], ["Rb", "4a", 0, 0.3984, 0.2494], ["Se", "8b", 0.2365, 0.3432, 0.8616], ["S", "4a", 0, 0.3048, 0.6969]], "relaxed_in": "r²SCAN+rVV10", "starting_structure": "a calculated one, made by putting other elements into a structure from the Materials Project or the Crystallography Open Database and relaxing it with the learned potential PET-OMat"}, "values": {"electron_mass_mₑ": 0.55, "electron_masses_by_direction_mₑ": {"along a": 0.27, "along c": 0.7, "along b": 3.6}, "electron_density_of_states_mass_mₑ": 0.85, "effective_density_of_conduction_states_at_300_K_per_cm3": 2e+19, "conduction_bottom_at": "zone-boundary point k = (0, 1, 0)", "distance_to_the_next_conduction_band_eV": 1.2, "hole_mass_mₑ": 3.5, "hole_masses_by_direction_mₑ": {"along a": 1.9, "along c": 3.0, "along b": "over 50"}, "hole_density_of_states_mass_mₑ": 6.1, "effective_density_of_valence_states_at_300_K_per_cm3": 3.7e+20, "valence_top_at": "zone-boundary point k = (0.5, 0.5, 0)", "distance_to_the_next_valence_band_eV": 0.06}, "ground_state": {"method": "r²SCAN+rVV10", "program": "dft", "energy_above_hull_meV_per_atom": 32, "magnetic_order": "none"}, "notes_on_the_results": {"notes": ["Holes, whose edge lies at the zone-boundary point k = (0.5, 0.5, 0): 1.92 mₑ along a, 3.01 along c and 130 along b, with a harmonic mean of 3.49. Their density-of-states mass, with all bands and valleys, is 6.06 mₑ. At the edge's own wavevector, the next band lies 0.16 eV lower. Among the states within 0.1 eV of the edge, that vertical distance falls to about 0.06 eV."]}, "run_times": {"this_property": ["r²SCAN+rVV10 single point with band energies (10 atoms, 36 k-points, bands at 39 k-points): 22 s on 4 vCPUs (Intel Xeon).", "r²SCAN+rVV10 single point with band energies, 4 runs (10 atoms, 36 k-points): from 16 s (bands at 231 k-points) to 40 s (bands at 320 k-points) on 16 vCPUs (Intel Xeon), summing to 1.8 min.", "BoltzTraP2, band interpolation and Boltzmann transport (10 atoms, 4 bands, 392 irreducible k-points): 5 s on 4 vCPUs (AMD EPYC).", "Together these used 31 vCPU-minutes."]}}